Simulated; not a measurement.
{"formula": "YZn11Ge", "space_group": "C2/m", "property": "electric field gradients and quadrupole couplings", "method": {"name": "r²SCAN", "program": "dft", "known_error": "In our tests on 74 crystals, 83 quadrupole couplings of various elements lay typically 10% from the measured ones, and within 25% four times in five, though small ones can be far off."}, "notes": ["The gradients are for atoms at rest. Vzz is the tensor's principal value of largest size. A coupling is the size of eQVzz/h, for the isotope's tabulated quadrupole moment Q (Stone, IAEA, INDC(NDS)-0833, 2021). A site's number counts its element's sites in the structure's order."], "caution": "Some of these results are doubtful; see the notes after them.", "structure": {"cell": {"a": 5.295, "b": 12.409, "c": 6.684, "beta": 112.96}, "sites": [["Y", "2a", 0, 0, 0], ["Zn", "2d", 0, 0.5, 0.5], ["Zn", "4e", 0.25, 0.25, 0], ["Zn", "8j", 0.0992, 0.39, 0.2148], ["Zn", "8j", 0.1988, 0.1805, 0.3537], ["Ge", "2c", 0, 0, 0.5]], "relaxed_in": "r²SCAN", "starting_structure": "a calculated one from the Alexandria database"}, "values": {"sites": {"Y": {"Vzz_1e21_V_per_m2": 2.96, "asymmetry": 0.3}, "Zn1": {"Vzz_1e21_V_per_m2": 2.44, "asymmetry": 0.98, "isotope": "67Zn", "quadrupole_coupling_size_MHz": 7.2, "highest_NQR_line_MHz": 1.91}, "Zn2": {"Vzz_1e21_V_per_m2": 1.25, "asymmetry": 0.95, "Vzz_axis": "at 48° to its shortest bond (to Zn)", "isotope": "67Zn", "quadrupole_coupling_size_MHz": 3.7, "highest_NQR_line_MHz": 0.986}, "Zn3": {"Vzz_1e21_V_per_m2": -1.61, "asymmetry": 0.54, "Vzz_axis": "at 75° to its shortest bond (to Zn)", "isotope": "67Zn", "quadrupole_coupling_size_MHz": 4.75, "highest_NQR_line_MHz": 1.36}, "Zn4": {"Vzz_1e21_V_per_m2": -4.52, "asymmetry": 0.9, "Vzz_axis": "towards a neighbouring Zn", "isotope": "67Zn", "quadrupole_coupling_size_MHz": 13.3, "highest_NQR_line_MHz": 3.58}, "Ge": {"Vzz_1e21_V_per_m2": -3.29, "asymmetry": 0.58, "isotope": "73Ge", "quadrupole_coupling_size_MHz": 15.6, "highest_NQR_line_MHz": 2.52}}}, "ground_state": {"method": "r²SCAN", "program": "dft", "energy_above_hull_meV_per_atom": 75, "magnetic_order": "none"}, "notes_on_the_results": {"notes": ["At Zn2, a coarser mesh of k-points changes the gradient by 9%.", "At Y and Ge, a coarser mesh of k-points may change the gradient by up to a quarter, or by 0.04 × 10²¹ V/m² where it is small.", "Where the asymmetry is near 1, Vzz's sign and axis say little."]}, "run_times": {"this_property": ["r²SCAN single point with electric field gradients, 2 runs (13 atoms): 19 s (450 k-points) and 34 s (960 k-points) on 16 vCPUs."]}}